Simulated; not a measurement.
{"formula": "Na3Al(BO3)2", "space_group": "P-3m1", "property": "spin–orbit splittings at the band edges", "method": {"name": "r²SCAN with spin–orbit coupling", "program": "dft", "known_error": "In our tests on 11 semiconductors with no atom heavier than tellurium, r²SCAN's split-off energies were typically 5% under the measured ones (in Carrier and Wei, arXiv:cond-mat/0403409), while its gaps are usually too narrow, and its spin splittings have had only one test against measurement (Sakano et al., arXiv:1205.3005)."}, "notes": ["The bands, and so the gap, were made self-consistent with spin–orbit coupling, with no atom moved.", "The crystal has an inversion, which with time reversal keeps every level twofold, so no band's spins are split.", "The remaining notes are on the crystal's structure and ground state.", "The gap in r²SCAN is typically 20 to 30% too narrow, by our tests."], "values": {"r²SCAN_gap_without_the_coupling_eV": 3.51, "r²SCAN_gap_with_the_coupling_eV": 3.51, "valence_top_at": "Γ", "conduction_bottom_at": "Γ", "valence_spin_splitting_meV": 0, "valence_spin_splitting_coefficient_α_eV_Å": 0, "conduction_spin_splitting_meV": 0, "conduction_spin_splitting_coefficient_α_eV_Å": 0}, "structure": {"cell": {"a": 5.003, "c": 5.838}, "sites": [["Na", "1a", 0, 0, 0], ["Na", "2d", "1/3", "2/3", 0.2597], ["Al", "1b", 0, 0, 0.5], ["B", "2d", "1/3", "2/3", 0.6992], ["O", "6i", 0.175, 0.825, 0.7005]], "relaxed_in": "r²SCAN", "starting_structure": "a calculated one from the Alexandria database"}, "ground_state": {"method": "r²SCAN", "program": "dft", "energy_above_hull_meV_per_atom": 52, "magnetic_order": "none"}, "notes_on_the_results": {"notes": ["Without the coupling, neither edge is a threefold level that lies clear of the other bands, so no split-off energy is given."]}, "run_times": {"this_property": ["r²SCAN+SOC single point with band energies (12 atoms, 100 k-points, with a search for the band edges over many further k-points): 7 s on 16 vCPUs (Intel Xeon)."]}}